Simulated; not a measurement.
{"formula": "YNiPd", "space_group": "Imma", "property": "electric field gradients and quadrupole couplings", "method": {"name": "r²SCAN", "program": "our DFT code", "known_error": "In our tests on 74 crystals, 83 quadrupole couplings of various elements lay typically 10% from the measured ones, and within 25% four times in five, though small ones can be far off."}, "notes": ["The gradients are for atoms at rest. Vzz is the tensor's principal value of largest size. A coupling is the size of eQVzz/h, for the isotope's tabulated quadrupole moment Q (Stone, IAEA, INDC(NDS)-0833, 2021).", "The gradient at Pd is what is left of large parts that cancel. In our repeats of gradients over 0.3 × 10²¹ V/m² that passed our other checks, our DFT code's and VASP's sizes differed by over a quarter at 3 of 36 sites of Pd and 12 of 55 of Pt.", "The gradient at Ni is less sure than the known error says. In our repeats of gradients over 0.3 × 10²¹ V/m² that passed our other checks, our DFT code's and VASP's sizes differed by over a quarter at 17 of 48 sites of Ni and 12 of 44 of Ir, against 4% of all others."], "caution": "Some of these results are doubtful; see the notes after them.", "structure": {"cell": {"a": 5.123, "b": 5.408, "c": 7.316}, "sites": [["Y", "4e", 0, 0.25, 0.618], ["Ni", "4c", 0.25, 0.25, 0.25], ["Pd", "4a", 0, 0, 0]], "relaxed_in": "r²SCAN", "starting_structure": "a calculated one from the Alexandria database"}, "values": {"sites": {"Y": {"Vzz_1e21_V_per_m2": 0.57, "asymmetry": 0.81}, "Ni": {"Vzz_1e21_V_per_m2": -3.71, "asymmetry": 0.55, "Vzz_axis": "at 39° to its shortest bond (to Ni)", "isotope": "61Ni", "quadrupole_coupling_size_MHz": 14.6, "highest_NQR_line_MHz": 7.64}, "Pd": {"Vzz_1e21_V_per_m2": -11.1, "asymmetry": 0.19, "isotope": "105Pd", "quadrupole_coupling_size_MHz": 177, "highest_NQR_line_MHz": 52.8}}}, "ground_state": {"method": "r²SCAN", "program": "our DFT code", "energy_above_hull_meV_per_atom": 92, "magnetic_order": "none"}, "notes_on_the_results": {"notes": ["By Löwdin's projections, Ni's d orbitals hold 8.87 electrons, and dxy + dx²−y² − (dxz + dyz)/2 − dz² is +0.04, with z along the axis of Vzz. These counts move charge from anions to cations, so they compare only between sites with like neighbours, and to about 0.03 electron. A positive imbalance makes Vzz more positive, but uneven p orbitals, which aren't counted, often outweigh it.", "At Y and Pd, a coarser mesh of k-points may change the gradient by up to a quarter, or by 0.04 × 10²¹ V/m² where it is small.", "Where the asymmetry is near 1, Vzz's sign and axis say little."]}, "run_times": {"this_property": ["Our DFT code, r²SCAN single point with electric field gradients, 2 runs (6 atoms): 11 s (2,000 k-points) and 22 s (16×16×16 k-mesh) on 16 vCPUs (AMD EPYC).", "Our DFT code, r²SCAN single point (6 atoms, 10×10×10 k-mesh): 27 s on 4 vCPUs (AMD EPYC).", "Together these used 11 vCPU-minutes."]}}